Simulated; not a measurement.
{"formula": "Rb3NpO4(OH)2·H2O", "space_group": "P2_1/c", "property": "effective masses", "method": {"name": "r²SCAN without spin–orbit coupling or phonons, as the bare bands' conductivity masses, averaged over each edge's carriers at 300 K", "program": "The DFT code and BoltzTraP2 26.3.1"}, "notes": ["A carrier's mass is the harmonic mean over directions.", "The distance to the next band is the least at one k-point, among the states within 0.1 eV of the edge.", "A density-of-states mass gives the effective density of states at 300 K, and can lie under the conductivity mass where a band isn't parabolic.", "Values are capped at 50 mₑ. A heavier mass is only rough, and the interpolation's noise can make it far too light.", "In reality an actinide's 5f bands are much changed by spin–orbit coupling and by correlation, which are left out, so the figures for any edge that is made of them are only a rough guide.", "Coordinates of k are in the reciprocal axes of the conventional cell.", "The remaining notes are on the crystal's structure and ground state.", "Where empty 5f levels set the gap, that in r²SCAN can be far narrower than a hybrid functional's, and we haven't tested it against measurement.", "With spin–orbit coupling a gap in r²SCAN is usually too narrow, so it needn't be nearer the real one than the gap without."], "caution": "Some of these results are doubtful; see the notes after them.", "structure": {"cell": {"a": 6.446, "b": 11.266, "c": 13.562, "beta": 116.89}, "sites": [["Rb", "4e", 0.0098, 0.2196, 0.2432], ["Rb", "4e", 0.2602, 0.6222, 0.0534], ["Rb", "4e", 0.4607, 0.54, 0.6324], ["Np", "4e", 0.3719, 0.2058, 0.592], ["O", "4e", 0.0482, 0.1652, 0.0098], ["O", "4e", 0.0591, 0.0197, 0.8615], ["O", "4e", 0.1991, 0.1096, 0.6418], ["O", "4e", 0.2593, 0.1162, 0.4588], ["O", "4e", 0.3131, 0.5739, 0.8244], ["O", "4e", 0.4578, 0.6967, 0.4581], ["O", "4e", 0.4904, 0.2089, 0.227], ["H", "4e", 0.0132, 0.1111, 0.0559], ["H", "4e", 0.0816, 0.5409, 0.7084], ["H", "4e", 0.0594, 0.0776, 0.9181], ["H", "4e", 0.2967, 0.513, 0.871]], "relaxed_in": "r²SCAN", "starting_structure": "a calculated one from the Materials Project"}, "values": {"electron_mass_mₑ": "over 50", "electron_masses_by_direction_mₑ": {"at 2° from a": "over 50", "along b": "over 50", "at 2° from the normal to the ab plane": "over 50"}, "electron_density_of_states_mass_mₑ": 44, "effective_density_of_conduction_states_at_300_K_per_cm3": 7.2e+21, "conduction_bottom_at": "Γ", "distance_to_the_next_conduction_band_eV": 0.0, "hole_mass_mₑ": 16, "hole_masses_by_direction_mₑ": {"along a": 7.4, "along b": 24, "normal to the ab plane": "over 50"}, "hole_density_of_states_mass_mₑ": 12, "effective_density_of_valence_states_at_300_K_per_cm3": 1.1e+21, "valence_top_at": "zone-boundary point k = (0.5, 0, 0)", "distance_to_the_next_valence_band_eV": 0.0}, "ground_state": {"method": "r²SCAN", "program": "dft", "energy_above_hull_meV_per_atom": 0, "magnetic_order": "none"}, "notes_on_the_results": {"notes": ["The conduction band comes within 0.02 eV of its bottom at the zone-boundary point k = (0.5, 0, 0) too.", "Electrons, whose edge lies at Γ: 870 mₑ at 2° from a, 5600 along b and 9500 at 2° from the normal to the ab plane, with a harmonic mean of 2100. Their band comes within 0.02 eV of that edge at the zone-boundary point k = (0.5, 0, 0), where the gap counts as direct. Their density-of-states mass, with all bands and valleys, is 43.5 mₑ. Three bands meet at the edge, to within 5 meV.", "Holes, whose edge lies at the zone-boundary point k = (0.5, 0, 0): 7.36 mₑ along a, 23.9 along b and 120 normal to the ab plane, with a harmonic mean of 16.2. Their density-of-states mass, with all bands and valleys, is 12.2 mₑ. At the edge's own wavevector, the next band lies 0.02 eV lower. Among the states within 0.1 eV of the edge, that vertical distance falls to zero.", "With spin–orbit coupling the conduction bottom is at a point near k = (0.33, 0.5, −0.58), so the electrons' masses may differ from these.", "The gap of these bands, 1.76 eV, is well under HSE06's with spin–orbit coupling, 3.31, so their edges may be other states than the real ones, or have other shapes.", "The remaining notes are on the crystal's structure and ground state.", "The ground state's band edges weren't searched for again with spin–orbit coupling, so its gap with that may be too wide."], "on_the_method": {"known_error": "We have no test on bands as narrow as its electrons' and holes', whose masses depend strongly on the functional, and whose real carriers often hop as small polarons."}}, "run_times": {"this_property": ["r²SCAN single point with band energies, 5 runs (60 atoms, 12 k-points): from 24 s (bands at 1 k-point) to 4.7 min (bands at 320 k-points) on 16 vCPUs (AMD EPYC), summing to 11 min.", "BoltzTraP2, band interpolation and Boltzmann transport (60 atoms, 16 bands, 88 irreducible k-points): 3 s on 4 vCPUs (AMD EPYC).", "Together these used 3.0 vCPU-hours."]}}